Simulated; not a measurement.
{"formula": "Mg2In3Bi2", "space_group": "C2/m", "property": "orbital make-up of the electronic states", "method": {"name": "r²SCAN+rVV10, with Löwdin's projections of the states", "program": "our DFT code", "known_error": "In our tests on 61 crystals, our DFT code and VASP agreed within 0.05 eV on a centre and 1 point on a share nine times in ten, but another choice of orbitals often changes a share by 10 to 60% of itself, and typically moves a centre by 0.1 eV, or by 0.3 for an early metal's d and 0.7 for a metal's p."}, "notes": ["Our DFT code projects the states on free atoms' orbitals, made orthogonal by Löwdin's method, and our own script averages over energy, so counts and shares are approximate.", "A shell's centre is the mean energy of the middle 80% of its filled states, over all its element's atoms, and its marks are the means around their 10% and 90% points. Its count includes its share of the bonds, so a formally empty shell has one too.", "Energies are from the Fermi level, and states are counted down to −17 eV. A shell may have gaps between its marks, so its centre is a mean and needn't be a level. Weight in a distant band can pull a mark far out, and the centre too.", "Densities of states are of both spins, and are converged to about 5%, except beside narrow peaks and in dips. Those at the Fermi level are averaged over about 0.1 eV, so beside a steep edge they take in its tail.", "The rest of the states lies in shells that aren't named, such as most elements' outer s, or in no orbital, as between the atoms. Most metals' empty p shells aren't projected on, so their neighbours' counts and shares take in part of that weight.", "These states are calculated without spin–orbit coupling, which would split Bi 6p and In 5p."], "structure": {"cell": {"a": 12.187, "b": 4.465, "c": 6.993, "beta": 99.66}, "sites": [["Mg", "4i", 0.1385, 0, 0.4177], ["In", "2a", 0, 0, 0], ["In", "4i", 0.3107, 0, 0.8496], ["Bi", "4i", 0.387, 0, 0.3002]], "relaxed_in": "r²SCAN+rVV10", "starting_structure": "a calculated one from the Alexandria database"}, "values": {"filled_shells": {"In 5s": {"electrons_per_atom": 1.5, "centre_eV": -4.88, "lower_mark_eV": -7.6, "upper_mark_eV": -1.1}, "In 5p": {"electrons_per_atom": 1.9, "centre_eV": null, "lower_mark_eV": null, "upper_mark_eV": -0.7}, "Bi 6s": {"electrons_per_atom": 1.8, "centre_eV": -10.89, "lower_mark_eV": -11.9, "upper_mark_eV": -4.9}, "Bi 6p": {"electrons_per_atom": 3.6, "centre_eV": -2.79, "lower_mark_eV": -6.1, "upper_mark_eV": -0.7}}, "states_at_the_fermi_level_per_eV_per_atom": 0.34, "mean_states_per_eV_per_atom_in_ranges_from_the_fermi_level": {"−1.5 to 0 eV": 0.42, "−0.3 to 0 eV": 0.33, "0 to 0.3 eV": 0.36, "0 to 1.5 eV": 0.44}, "shares_at_the_fermi_level_percent": {"In 5p": 37, "Bi 6p": 31, "In 5s": 14, "Bi 6s": 3, "the rest": 14}, "states_at_the_fermi_level_per_eV_per_atom_of_its_element": {"In 5s": 0.11, "In 5p": 0.29, "Bi 6s": 0.04, "Bi 6p": 0.37}}, "ground_state": {"method": "r²SCAN+rVV10", "program": "our DFT code", "energy_above_hull_meV_per_atom": 115, "magnetic_order": "none"}, "notes_on_the_results": {"notes": ["Part of In 5p lies far down, among the s bands, which pull its lower mark down to −9.3 eV, and can pull its centre too, which comes out at −3.39 eV, so neither is given as a value.", "Within 1.5 eV of the Fermi level the density of states, per eV and atom and averaged over about 0.1 eV, is highest (0.48) at −1.25 eV. Within 1.5 eV of the Fermi level it is lowest (0.33) at −0.05 eV."]}, "run_times": {"this_property": ["Our DFT code, r²SCAN+rVV10 single point with density of states (7 atoms, 405 k-points, 2,560-point k-mesh for the density of states): 40 s on 16 vCPUs (AMD EPYC)."]}}